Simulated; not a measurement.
{"material": "amorphous SiO₂/largely crystalline HfO₂ with an oxide layer of 75% Ti and 25% In", "family": "dipole layers between amorphous silica and largely crystalline hafnia", "design": {"dopant": "In", "codopant": "Ti", "share": 75}, "added_cations_1e14_per_cm2": {"In": 1.81, "Ti": 5.44}, "method": "Learned potentials made this structure. NEP89 quenched the two films, and PET-MAD relaxed them, and then, with every mass set to 25 u, melted the middle of the stack at 5000 K, held it at 3200 K for 4.5 ps, cooled it to 1400 K in 9 ps and then to 100 K, and relaxed it. r²SCAN at 500 eV (PAW, Γ point, dipole correction) then relaxed it for up to 12 steps, towards 0.12 eV/Å. Atoms tagged 0 stayed where the potentials put them, and those tagged 2 moved as one body. The undoped stacks' and crystalline oxides' values were calculated beforehand in the DFT code, with the same PAW files. A threshold shift is the vacuum step of a blank, which is the same stack with a layer of HfO₂, less this stack's.", "check_against_measurements": "This method missed its check: for six elements, differences between mean shifts were 0.32 V off, where 0.25 was allowed and predicting no change gives 0.44. That supports a large change's direction, and not its size. The other quantities are unchecked. No measured shift was compared for In. Measured with Ti alone, in other stacks: about +0.25 V for 1 nm of its oxide (Maeng et al., Applied Physics Letters 96, 082905, 2010).", "limits": "There is no silicon channel, gate metal or fixed charge, and the layer was put at the interface by hand. The potentials have no explicit long-range electrostatics. PET-MAD's energies favour large dipoles more than r²SCAN's do, so it probably exaggerates differences between layers. The slab's free faces can set its gap. The melt's height is fixed by an assumed volume for each oxide, which the added thickness mostly repeats.", "note": "This is one small glass. Its step scatters from glass to glass by 0.6 to 1.2 V, depending on the layer, so only the mean of many is a prediction. A state's shares are as the DFT code divides it among the atoms, and another division would give other shares.", "zero_of_the_shifts": "The blank only adds HfO₂ to HfO₂, which should shift nothing, yet its vacuum step lies 0.26 ± 0.05 V from that of the stack with no layer, for an unknown cause. So the zero of these shifts is unsure by about that much, and those from the blank were mostly more negative than the measured ones. This layer's mean shift is negative from the blank and positive from the stack with no layer, so the calculation doesn't show which way it moves a threshold.", "threshold_shift_of_all_cells_V": {"mean": -0.133, "standard_error": 0.06, "cells": 127, "mean_from_the_stack_with_no_layer": 0.128}, "r2SCAN": {"vacuum_step_hafnia_less_silica_eV": -1.5, "slab_gap_eV": 3.283, "highest_filled_state_shares": {"O": 0.95, "Si": 0.0, "Hf": 0.04, "In": 0.0, "Ti": 0.0}, "lowest_empty_state_shares": {"O": 0.17, "Si": 0.0, "Hf": 0.02, "In": 0.0, "Ti": 0.8}, "threshold_shift_V": 0.732, "largest_force_left_eV_per_angstrom": 0.17, "dopants": {"In": {"effective_coordination_number": 5.76, "oxygen_bond_angstrom": 2.174, "share_of_its_oxygens_on_Si": 0.31, "share_of_its_oxygens_on_Hf": 0.54}, "Ti": {"effective_coordination_number": 4.37, "oxygen_bond_angstrom": 1.872, "share_of_its_oxygens_on_Si": 0.38, "share_of_its_oxygens_on_Hf": 0.42}}, "Si_O_Si_bridges": 43, "oxygens_on_one_Si": 10, "O_O_bonds": 0}, "structure_from_the_learned_potentials": {"cell_angstrom": [10.5, 10.5, 29.0], "elements": "O Si Si O O Si Si O O Si O O O O O O Si Si O O O O O Si O O O O O Si O O Si Si Si O O O O O Si O Si O O Si O Si O O O O O O Si Si Si O Si O Si O O O O O Si Si Si O O O O O Hf O O O O O Hf O Hf O Hf O O O O Hf O O O O O Hf O Hf Hf O Hf O O Hf Hf O O O O Hf O O Hf O O Hf Hf O Hf Hf O Hf Hf O O O Hf O O O O Hf O Hf O O Hf Hf O O O O O O O In Ti O O Ti Ti O O O O O Ti O O O O O In O Ti Ti O", "tags": "10001001011011011111001100001111101001110010110010011001110010110010011122221221212122121122222112222121121211221221121211111121211221122211111111111111111111111111111", "positions_angstrom": [[2.186, 4.604, 10.156], [0.858, 0.258, 6.607], [0.683, 7.931, 6.259], [0.767, 7.976, 7.89], [6.656, 0.327, 14.262], [5.648, 7.048, 6.514], [1.409, 3.101, 6.672], [4.789, 4.922, 12.991], [6.904, 7.275, 5.462], [3.146, 1.721, 12.04], [1.673, 8.405, 13.011], [8.52, 2.298, 8.135], [4.535, 1.653, 12.896], [5.582, 10.185, 11.867], [2.857, 6.079, 7.979], [2.364, 0.316, 12.197], [4.82, 4.544, 14.597], [5.298, 0.274, 13.361], [8.828, 7.696, 11.268], [1.825, 8.966, 10.306], [10.346, 3.455, 6.414], [1.143, 9.414, 5.725], [2.445, 3.002, 12.691], [9.27, 9.236, 10.984], [4.306, 6.373, 5.858], [8.108, 4.556, 6.913], [7.948, 8.412, 7.546], [8.141, 2.042, 5.662], [8.065, 10.25, 11.247], [7.61, 2.574, 9.482], [9.118, 5.107, 11.682], [1.232, 2.474, 14.934], [5.163, 6.122, 11.88], [8.178, 8.204, 5.926], [6.591, 10.48, 10.663], [1.36, 10.481, 8.13], [1.685, 6.778, 5.732], [3.118, 1.985, 10.424], [6.302, 9.36, 9.53], [4.885, 7.512, 12.606], [8.206, 0.493, 6.215], [6.148, 6.028, 7.662], [9.015, 3.542, 12.096], [6.993, 0.261, 7.31], [2.5, 7.12, 15.091], [1.515, 9.498, 11.836], [1.627, 2.932, 8.259], [8.802, 3.104, 6.738], [9.864, 9.377, 9.489], [5.395, 8.51, 7.243], [6.852, 3.969, 9.164], [8.551, 2.731, 10.786], [4.338, 6.102, 10.451], [9.749, 0.4, 6.73], [2.838, 5.842, 6.385], [2.694, 3.194, 9.446], [8.232, 6.229, 10.904], [6.726, 6.025, 11.453], [6.639, 9.308, 7.979], [1.596, 1.596, 6.039], [1.119, 3.312, 13.523], [2.412, 4.269, 6.1], [9.701, 9.471, 14.672], [6.542, 1.423, 9.912], [9.667, 7.594, 5.736], [8.064, 9.692, 5.22], [3.427, 5.363, 9.348], [0.899, 9.18, 8.98], [7.376, 5.182, 8.23], [8.297, 6.041, 9.275], [10.406, 2.879, 12.558], [4.039, 3.911, 8.817], [4.586, 6.59, 21.968], [4.256, 8.339, 23.779], [3.107, 10.09, 23.353], [7.064, 4.84, 23.733], [8.464, 4.927, 19.776], [9.509, 8.343, 23.776], [7.107, 10.093, 21.773], [1.145, 2.192, 17.744], [0.443, 1.34, 22.247], [5.844, 3.33, 15.013], [5.7, 4.839, 22.254], [0.686, 6.786, 18.223], [3.11, 3.09, 23.351], [1.812, 4.845, 23.729], [3.195, 4.817, 20.029], [7.113, 6.584, 21.771], [8.49, 1.181, 19.413], [7.204, 10.114, 19.626], [4.583, 3.09, 21.96], [4.582, 10.093, 21.968], [9.834, 6.594, 21.963], [1.811, 1.34, 23.719], [9.508, 4.845, 23.78], [1.961, 10.186, 19.64], [3.232, 9.967, 17.977], [8.363, 6.59, 23.356], [5.698, 1.342, 22.258], [9.506, 1.336, 23.775], [8.361, 3.091, 23.361], [4.226, 9.902, 14.236], [1.858, 3.094, 21.767], [2.017, 2.974, 19.633], [4.631, 4.856, 18.615], [7.113, 3.091, 21.775], [3.236, 1.349, 19.79], [9.834, 3.094, 21.971], [0.708, 1.389, 20.156], [9.738, 1.259, 17.799], [9.827, 10.09, 21.958], [7.067, 8.34, 23.725], [9.974, 5.013, 18.23], [1.858, 10.087, 21.766], [1.862, 6.59, 21.766], [7.485, 3.061, 19.612], [7.339, 6.6, 19.659], [4.252, 1.345, 23.779], [4.554, 8.406, 18.405], [3.11, 6.589, 23.354], [3.138, 8.397, 19.89], [8.035, 9.955, 15.494], [2.109, 6.612, 19.675], [8.599, 9.83, 17.503], [0.662, 4.728, 19.88], [0.484, 10.091, 18.207], [0.448, 4.844, 22.252], [3.368, 4.289, 15.325], [1.814, 8.342, 23.723], [9.098, 3.183, 18.148], [0.637, 8.388, 20.144], [8.361, 10.089, 23.355], [7.064, 1.344, 23.734], [9.926, 8.376, 18.456], [6.099, 6.465, 17.968], [4.254, 4.836, 23.774], [0.447, 8.344, 22.248], [5.696, 8.341, 22.255], [5.517, 5.906, 15.308], [6.087, 1.377, 20.15], [8.644, 6.644, 17.846], [8.44, 8.389, 19.803], [5.853, 10.152, 18.168], [7.355, 7.991, 15.64], [5.914, 8.269, 20.036], [4.407, 7.688, 14.516], [3.394, 10.129, 16.04], [3.389, 3.359, 18.022], [8.024, 4.765, 15.907], [2.279, 2.889, 16.377], [1.36, 5.768, 15.392], [0.025, 7.011, 15.435], [3.634, 1.46, 16.321], [6.055, 3.216, 18.203], [8.07, 3.322, 13.422], [5.952, 4.95, 20.143], [7.644, 3.131, 15.154], [10.43, 9.823, 11.932], [4.53, 8.602, 16.371], [1.009, 4.569, 16.813], [8.517, 1.553, 16.025], [3.568, 6.554, 18.199], [4.734, 1.486, 18.319], [1.723, 9.74, 15.629], [0.801, 8.503, 14.642], [7.148, 6.388, 16.344], [0.947, 4.873, 13.88]]}, "structure_after_r2SCAN": {"cell_angstrom": [10.5, 10.5, 29.0], "elements": "O Si Si O O Si Si O O Si O O O O O O Si Si O O O O O Si O O O O O Si O O Si Si Si O O O O O Si O Si O O Si O Si O O O O O O Si Si Si O Si O Si O O O O O Si Si Si O O O O O Hf O O O O O Hf O Hf O Hf O O O O Hf O O O O O Hf O Hf Hf O Hf O O Hf Hf O O O O Hf O O Hf O O Hf Hf O Hf Hf O Hf Hf O O O Hf O O O O Hf O Hf O O Hf Hf O O O O O O O In Ti O O Ti Ti O O O O O Ti O O O O O In O Ti Ti O", "tags": "10001001011011011111001100001111101001110010110010011001110010110010011122221221212122121122222112222121121211221221121211111121211221122211111111111111111111111111111", "positions_angstrom": [[2.285, 4.608, 10.127], [0.858, 0.258, 6.607], [0.683, 7.931, 6.259], [0.767, 7.976, 7.89], [6.579, 0.713, 14.148], [5.648, 7.048, 6.514], [1.409, 3.101, 6.672], [4.724, 5.066, 12.839], [6.904, 7.275, 5.462], [3.165, 1.828, 11.842], [2.124, 8.518, 12.951], [8.52, 2.298, 8.135], [4.592, 1.837, 12.6], [5.659, 10.229, 11.838], [2.857, 6.079, 7.979], [2.294, 0.468, 12.015], [4.756, 4.806, 14.455], [5.293, 0.508, 13.212], [8.814, 7.703, 11.282], [1.906, 8.951, 10.241], [10.346, 3.455, 6.414], [1.143, 9.414, 5.725], [2.471, 3.108, 12.475], [9.333, 9.203, 11.106], [4.306, 6.373, 5.858], [8.108, 4.556, 6.913], [7.948, 8.412, 7.546], [8.141, 2.042, 5.662], [8.178, 10.281, 11.343], [7.605, 2.576, 9.47], [9.159, 5.152, 11.565], [1.151, 2.732, 14.696], [5.172, 6.257, 11.784], [8.178, 8.204, 5.926], [6.711, 10.468, 10.668], [1.36, 10.481, 8.13], [1.685, 6.778, 5.732], [3.208, 1.981, 10.233], [6.449, 9.316, 9.56], [4.914, 7.656, 12.487], [8.206, 0.493, 6.215], [6.148, 6.028, 7.662], [9.02, 3.615, 12.036], [6.993, 0.261, 7.31], [2.205, 7.319, 15.105], [1.726, 9.497, 11.756], [1.627, 2.932, 8.259], [8.802, 3.104, 6.738], [9.947, 9.44, 9.639], [5.395, 8.51, 7.243], [6.852, 3.969, 9.164], [8.462, 2.745, 10.815], [4.388, 6.218, 10.335], [9.749, 0.4, 6.73], [2.838, 5.842, 6.385], [2.765, 3.233, 9.347], [8.229, 6.256, 10.852], [6.735, 6.07, 11.407], [6.639, 9.308, 7.979], [1.596, 1.596, 6.039], [1.134, 3.484, 13.251], [2.412, 4.269, 6.1], [9.552, 9.885, 14.6], [6.598, 1.371, 9.867], [9.667, 7.594, 5.736], [8.064, 9.692, 5.22], [3.488, 5.393, 9.309], [0.899, 9.18, 8.98], [7.376, 5.182, 8.23], [8.294, 6.08, 9.23], [10.43, 2.924, 12.349], [4.098, 3.964, 8.718], [4.305, 7.049, 21.651], [3.975, 8.798, 23.462], [2.826, 10.549, 23.036], [6.784, 5.299, 23.416], [8.22, 5.417, 19.466], [9.228, 8.802, 23.459], [6.827, 10.552, 21.456], [0.971, 2.658, 17.476], [0.163, 1.799, 21.929], [5.816, 3.635, 14.884], [5.42, 5.298, 21.937], [0.442, 7.236, 17.874], [2.83, 3.549, 23.033], [1.532, 5.304, 23.412], [2.964, 5.252, 19.729], [6.832, 7.043, 21.454], [8.232, 1.655, 19.28], [6.981, 10.55, 19.307], [4.303, 3.549, 21.643], [4.301, 10.552, 21.651], [9.554, 7.053, 21.646], [1.53, 1.799, 23.402], [9.227, 5.304, 23.462], [1.766, 10.606, 19.334], [3.036, 10.381, 17.688], [8.083, 7.049, 23.039], [5.418, 1.801, 21.941], [9.225, 1.795, 23.457], [8.081, 3.55, 23.044], [4.139, 10.222, 14.03], [1.577, 3.553, 21.45], [1.78, 3.444, 19.319], [4.409, 5.303, 18.315], [6.833, 3.55, 21.458], [2.972, 1.786, 19.495], [9.553, 3.553, 21.654], [0.398, 1.837, 19.788], [9.608, 1.706, 17.771], [9.547, 10.549, 21.641], [6.786, 8.799, 23.408], [9.682, 5.48, 17.862], [1.577, 10.546, 21.449], [1.582, 7.049, 21.449], [7.253, 3.538, 19.337], [7.106, 7.076, 19.378], [3.972, 1.804, 23.462], [4.322, 8.808, 18.118], [2.829, 7.048, 23.037], [2.896, 8.822, 19.598], [7.897, 10.392, 15.406], [1.85, 7.026, 19.347], [8.356, 10.304, 17.432], [0.428, 5.195, 19.524], [0.318, 10.486, 17.895], [0.168, 5.303, 21.935], [3.296, 4.521, 15.121], [1.534, 8.801, 23.406], [8.917, 3.613, 17.979], [0.405, 8.814, 19.848], [8.081, 10.548, 23.038], [6.783, 1.803, 23.417], [9.7, 8.816, 18.222], [5.863, 6.938, 17.696], [3.974, 5.295, 23.456], [0.167, 8.803, 21.931], [5.415, 8.8, 21.937], [5.357, 6.224, 15.115], [5.801, 1.814, 19.826], [8.407, 7.163, 17.569], [8.214, 8.826, 19.589], [5.645, 10.567, 17.812], [7.164, 8.452, 15.459], [5.672, 8.738, 19.734], [3.964, 7.979, 14.205], [3.208, 10.463, 15.764], [3.193, 3.782, 17.753], [7.954, 5.199, 15.853], [2.189, 3.224, 16.103], [0.985, 6.063, 14.982], [-0.32, 7.328, 14.69], [3.48, 1.824, 16.055], [5.863, 3.673, 17.893], [8.164, 3.559, 13.424], [5.708, 5.4, 19.841], [7.609, 3.521, 15.129], [10.582, 9.484, 12.156], [4.238, 8.896, 16.088], [0.637, 4.985, 16.432], [8.38, 1.962, 15.953], [3.33, 6.978, 17.924], [4.533, 1.911, 18.039], [1.587, 10.001, 15.259], [0.557, 8.846, 14.233], [6.933, 6.834, 16.104], [0.984, 5.071, 13.457]]}, "run_times": ["melt and quench of 2 cells with the learned potential PET-MAD, 64 runs (167 atoms): 2,274 to 6,223 s each on 4 vCPUs (AMD EPYC, Intel Xeon).", "r²SCAN relaxation, 128 runs (167 atoms): 106 to 886 s each on 16 vCPUs (AMD EPYC, Intel Xeon).", "HSE06 single point, 4 runs (167 atoms): 436 to 831 s each on 16 vCPUs (AMD EPYC, Intel Xeon)."]}